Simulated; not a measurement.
{"formula": "Ca3CdBr8", "space_group": "R-3m", "property": "refractive index and optical absorption", "method": {"name": "r²SCAN+rVV10 by independent particles, moved to HSE06's gap, without excitons, local fields, phonons or spin–orbit coupling", "program": "dft", "known_error": "In our tests on 54 crystals with direct gaps over 1.2 eV, it missed the refractive index measured below the gap by 3% on average, while Abbe numbers were about a quarter too high, and absorption near the edge was often only half the measured."}, "notes": ["Local fields would lower the index and the absorption most for light polarised perpendicular to its layers. In our tests on four layered semiconductors, that index less the one within the layers was 0.2 to 0.6 too high, so a large birefringence may be half the real one, and a small one many times too small or of the wrong sign.", "The onsets rest on HSE06's gap, which is too narrow in such halides, and leave out excitons, which lower a real edge and so take back part of that error. In our tests on five, that gap lay from 1.5 eV under the measured edge of absorption to 0.3 above it.", "The remaining notes are on the crystal's structure and ground state.", "The gap of a halide in r²SCAN+rVV10 is typically 25 to 35% too narrow, by our tests."], "caution": "Some of these results are doubtful; see the notes after them.", "structure": {"cell": {"a": 4.154, "c": 75.154}, "sites": [["Ca", "3a", 0, 0, 0], ["Ca", "6c", 0, 0, 0.4177], ["Cd", "3b", 0, 0, 0.5], ["Br", "6c", 0, 0, 0.0631], ["Br", "6c", 0, 0, 0.147], ["Br", "6c", 0, 0, 0.2278], ["Br", "6c", 0, 0, 0.3121]], "relaxed_in": "r²SCAN+rVV10", "starting_structure": "a calculated one, made by putting other elements into a structure from the Materials Project or the Crystallography Open Database and relaxing it with the learned potential PET-OMat"}, "values": {"refractive_index_at_long_wavelengths": 1.83, "electronic_permittivity": 3.36, "refractive_index_at_589_nm": 1.87, "refractive_index_at_589_nm_by_polarisation": {"across c": 1.88, "along c": 1.85}, "birefringence_at_long_wavelengths": 0.035, "birefringence_at_589_nm": 0.038, "abbe_number": 30, "onset_of_direct_absorption_at_1_per_μm_eV": 4.38, "onset_above_band_gap_eV": 0.09, "onset_of_direct_absorption_at_10_per_μm_eV": 5.66, "direct_absorption_at_589_nm_per_μm": 0, "efficiency_of_an_ideal_solar_cell_0.5_μm_thick_by_direct_absorption_percent": 0.0}, "ground_state": {"method": "r²SCAN+rVV10", "program": "dft", "energy_above_hull_meV_per_atom": 8, "magnetic_order": "none"}, "notes_on_the_results": {"notes": ["Every transition is moved up by 0.65 eV, which makes the least direct gap 4.28 eV, as in HSE06. That is also its band gap.", "The transition across r²SCAN+rVV10's least direct gap, at Γ, is allowed: its Kane energy 2|p|²/m is 1.15 eV, as a mean over polarisations (0.00 across c and 3.4 along c).", "Some polarisation reaches 1 per μm at 4.30 eV, and at 4.63 eV all of them do, a spread of 0.33 eV. By axis, it is first reached at 4.63 eV across c and 4.30 eV along c.", "Up to 11 eV, the mean ε₂, smoothed by 0.1 eV, has peaks of 4.7 at 6.9 eV, 5.1 at 7.6 eV, 5.4 at 9.2 eV and 4.1 at 10.2 eV.", "Spin–orbit coupling, which is left out, narrows the band gap by 0.08 eV, and may move the onsets by as much."]}, "run_times": {"this_property": ["HSE06 single point with band energies (12 atoms, 25 k-points, bands at 3 k-points): 28 s on 16 vCPUs (Intel Xeon).", "r²SCAN+rVV10 single point with independent-particle optics (12 atoms, 49 k-points, 134 bands, k·p interpolation between the k-points): 72 s on 4 vCPUs (Intel Xeon).", "r²SCAN+rVV10 single point with independent-particle optics (12 atoms, 49 k-points, 1 k-point for the optics, 47 empty bands): 42 s on 4 vCPUs (Intel Xeon).", "Together these used 15 vCPU-minutes."]}}